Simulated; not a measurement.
{"material": "amorphous Hf₇₉Sr₂₁ oxide", "family": "amorphous high-κ oxides", "design": {"base": "Hf", "second": "Sr", "second_percent": 21, "third": null, "third_percent": 0, "fourth": null, "fourth_percent": 0, "nitrogen": 0}, "nominal_atomic_percent": {"Hf": 28.32, "O": 64.16, "Sr": 7.53}, "method": "One cell of this glass, which learned potentials quenched from the melt and DFT then relaxed. One cell's values scatter about the glass's. Springs kept the hot anions from pairing. So fast a quench leaves more disorder than a real glass has, and the composition may really crystallise or unmix. VASP then calculated the cells in r²SCAN+rVV10 at one k-point, without spin. A cell counts as relaxed if no force is over 0.15 eV/Å. A learned potential proposes how the ions follow a strain or a field, and directions in which it slides are pinned. That can leave one cell's modulus a fifth too high. The moduli are Voigt's averages, an upper bound. Neighbours are counted within 1.32 times the cation's usual distance to its three nearest anions, and their means are over the cations. The mean bond length averages each kind of bond's median. The formation energy is from the elements' crystals and molecules, whose runs had their own cutoff and k-meshes, with no correction. The electrons' responses are plain r²SCAN's. The spectrum is of independent electrons on a finer mesh, with the empty bands raised by HSE06's shift. Tauc's line is fitted where α is 30,000 to 200,000 per cm, and no gap is given where it ends well below the cells' lowest transitions. The index is at 633 nm, from ε∞ in a finite field, with that spectrum's dispersion.", "check_against_measurements": {"summary": "Against measurements on dense films and bulk glasses of oxides and oxynitrides, this method's mean error, and its root-mean-square error in a change, were: density 1% low and 5% (45 cases); Young's modulus 18% low and 21% (29 cases); index 1% high and 3% (34 cases); dielectric constant κ 3% low and 37% (76 cases); Tauc gap 13% low and 23% (31 cases, and 1 with no value). Over amorphous materials of all sorts, they were 1% high and 2% for 50 bond lengths, and 1% high and 13% for 53 coordination numbers. No formation energy or thermal conductivity was compared.", "properties": {"density": {"bar": "met", "least_change_taken_as_resolved": "12%"}, "Young's modulus": {"bar": "missed, with an error in a change of 21% (23% among films), against a bar of 11% and 64% for predicting no change", "least_change_taken_as_resolved": "26%"}, "refractive index": {"bar": "missed, with an error in a change of 4.1% among films, against a bar of 3.5% and 19% for predicting no change", "least_change_taken_as_resolved": "7%"}, "dielectric constant κ": {"bar": "missed, with an error in a change of 37% (45% among films), against a bar of 15% and 90% for predicting no change", "least_change_taken_as_resolved": "57%"}, "Tauc gap": {"bar": "missed, with an error in a change of 23%, against a bar of 9% and 39% for predicting no change", "least_change_taken_as_resolved": "26%"}, "mean bond length": {"bar": "missed, with an error in a change of 2.7% among films, against a bar of 2% and 22% for predicting no change", "least_change_taken_as_resolved": "4%"}, "mean coordination number": {"bar": "missed, with an error in a change of 13% (15% among films), against a bar of 10% and 69% for predicting no change", "least_change_taken_as_resolved": "17%"}}}, "atoms_in_the_cell": {"Hf": 28, "O": 64, "Sr": 8}, "density_g_per_cm3": 8.536, "youngs_modulus_gpa": 129.088, "mean_coordination": 6.694, "mean_bond_length_angstrom": 2.231, "formation_energy_ev_per_atom": -3.689, "bulk_modulus_gpa": 118.576, "shear_modulus_gpa": 48.95, "failures": [], "structure_from_the_learned_potential": {"cubic_cell_side_angstrom": 11.031, "positions_angstrom": {"Hf": [[10.909, 0.211, 1.895], [8.794, 5.09, 5.195], [0.882, 6.106, 9.651], [7.61, 10.389, 7.148], [8.04, 6.903, 8.992], [9.099, 5.566, 0.902], [3.03, 7.582, 0.619], [1.479, 9.285, 3.821], [10.412, 0.171, 5.654], [10.198, 2.918, 3.424], [6.575, 7.341, 6.206], [5.155, 4.477, 4.851], [7.113, 3.275, 1.455], [4.61, 2.252, 7.396], [10.4, 11.011, 9.01], [5.125, 8.809, 9.338], [10.787, 3.105, 10.74], [5.245, 1.604, 10.534], [4.703, 9.912, 5.695], [2.409, 7.673, 7.157], [6.799, 1.699, 4.651], [3.895, 7.224, 3.992], [10.029, 7.806, 6.39], [2.356, 0.296, 10.568], [7.631, 10.372, 10.907], [6.507, 7.237, 0.987], [10.338, 8.588, 0.467], [2.159, 0.482, 7.153]], "O": [[9.542, 4.882, 3.181], [0.133, 1.233, 7.165], [7.167, 5.31, 1.892], [2.271, 7.644, 2.534], [2.588, 5.685, 10.844], [1.101, 3.345, 3.53], [1.41, 10.972, 5.258], [6.783, 9.2, 1.5], [5.73, 0.131, 4.14], [9.831, 6.769, 10.157], [0.421, 10.654, 0.024], [2.93, 9.631, 6.882], [7.112, 3.934, 5.219], [7.005, 1.33, 0.487], [1.382, 10.731, 8.833], [4.034, 0.721, 6.11], [9.774, 10.089, 7.267], [9.796, 3.289, 5.415], [3.441, 5.256, 3.925], [4.426, 7.718, 6.03], [2.131, 5.762, 8.021], [7.941, 2.38, 3.08], [10.628, 5.976, 5.727], [3.744, 1.208, 0.782], [6.464, 1.572, 6.712], [9.12, 10.421, 1.323], [8.198, 8.303, 7.385], [9.415, 9.508, 9.983], [8.868, 7.505, 1.472], [8.285, 5.627, 7.35], [10.995, 4.387, 9.147], [8.332, 0.327, 5.459], [2.596, 2.471, 6.887], [11.002, 9.109, 2.411], [0.026, 4.951, 0.75], [9.883, 1.792, 9.549], [0.436, 7.713, 7.829], [5.277, 3.369, 0.664], [10.499, 2.145, 1.528], [4.781, 7.466, 2.164], [5.68, 9.827, 7.651], [7.923, 0.229, 8.894], [3.677, 1.051, 8.991], [1.059, 7.769, 10.964], [1.542, 2.222, 10.767], [7.089, 8.453, 10.115], [3.408, 7.901, 8.884], [5.594, 10.566, 10.383], [6.044, 7.05, 8.187], [10.303, 0.855, 3.759], [3.612, 9.384, 4.043], [3.254, 9.518, 0.103], [1.945, 7.57, 5.073], [4.925, 7.22, 10.767], [5.838, 6.344, 4.55], [1.796, 10.96, 2.584], [6.649, 9.163, 5.434], [8.667, 3.655, 0.236], [8.394, 7.13, 5.066], [4.701, 4.168, 6.729], [5.103, 2.747, 3.885], [7.389, 5.893, 10.55], [10.601, 9.146, 4.995], [5.643, 2.916, 9.029]], "Sr": [[2.812, 1.65, 4.104], [8.347, 9.198, 3.431], [8.014, 2.912, 8.296], [4.454, 5.388, 9.086], [2.899, 3.656, 1.274], [0.732, 3.914, 6.896], [4.723, 10.308, 2.035], [0.865, 5.82, 3.528]]}}, "structure_relaxed_by_dft": {"cubic_cell_side_angstrom": 10.936, "positions_angstrom": {"Hf": [[10.82, 0.245, 1.898], [8.694, 5.059, 5.322], [0.871, 6.146, 9.539], [7.506, 10.375, 7.046], [7.926, 6.777, 9.044], [8.989, 5.449, 1.145], [2.976, 7.533, 0.656], [1.474, 9.238, 3.814], [10.372, 0.19, 5.648], [10.075, 2.887, 3.503], [6.464, 7.329, 6.269], [5.475, 4.519, 3.846], [6.89, 3.076, 1.402], [4.616, 2.364, 6.98], [10.283, 10.925, 8.985], [5.018, 8.702, 9.319], [10.711, 3.149, 10.711], [5.131, 1.586, 10.198], [4.634, 9.849, 5.681], [2.429, 7.582, 7.128], [6.848, 1.713, 4.536], [3.837, 7.162, 3.991], [9.926, 7.784, 6.418], [2.316, 0.271, 10.508], [7.549, 10.299, 10.808], [6.44, 7.262, 1.079], [10.193, 8.501, 0.51], [2.162, 0.525, 7.23]], "O": [[9.395, 4.865, 3.227], [0.116, 1.24, 7.218], [6.788, 5.12, 2.158], [2.218, 7.637, 2.551], [2.518, 5.645, 10.788], [1.05, 3.388, 3.877], [1.442, 0.02, 5.253], [6.704, 9.235, 1.526], [5.545, 0.276, 4.171], [9.711, 6.727, 10.161], [0.375, 10.552, 0.038], [2.885, 9.551, 6.873], [7.073, 3.851, 4.981], [6.89, 1.326, 0.352], [1.331, 10.536, 8.795], [3.925, 0.72, 6.09], [9.64, 9.991, 7.205], [9.596, 3.194, 5.507], [3.573, 5.21, 3.36], [4.355, 7.647, 6.055], [2.186, 5.675, 7.937], [8.068, 2.222, 2.966], [10.528, 5.93, 5.752], [3.769, 1.242, 0.696], [6.503, 1.387, 6.616], [9.031, 10.376, 1.323], [8.105, 8.169, 7.449], [9.286, 9.406, 9.911], [8.685, 7.428, 1.59], [8.119, 5.449, 7.37], [10.872, 4.42, 9.111], [8.297, 0.283, 5.279], [2.613, 2.542, 7.105], [10.874, 9.049, 2.436], [10.934, 4.975, 0.9], [9.778, 1.778, 9.621], [0.422, 7.598, 7.86], [5.217, 3.438, 0.249], [10.658, 2.226, 1.632], [4.75, 7.563, 2.221], [5.65, 9.609, 7.591], [7.866, 0.27, 8.808], [3.601, 0.877, 8.923], [1.027, 7.754, 10.905], [1.546, 2.228, 10.619], [6.994, 8.339, 10.111], [3.263, 7.824, 8.939], [5.548, 10.465, 10.228], [5.929, 6.891, 8.222], [10.299, 0.848, 3.765], [3.587, 9.292, 4.046], [3.274, 9.444, 0.121], [1.952, 7.431, 5.048], [4.862, 7.138, 10.759], [5.766, 6.355, 4.585], [1.829, 10.878, 2.536], [6.586, 9.127, 5.378], [8.618, 3.619, 0.374], [8.304, 7.085, 5.138], [4.595, 3.388, 5.336], [5.507, 2.69, 2.924], [7.302, 5.82, 10.682], [10.58, 9.071, 5.018], [5.551, 2.977, 8.648]], "Sr": [[2.874, 1.777, 4.11], [8.292, 9.181, 3.453], [8.033, 2.866, 8.244], [4.44, 5.237, 9.276], [2.965, 3.616, 1.226], [0.74, 3.898, 6.823], [4.66, 10.327, 2.051], [0.831, 5.774, 3.48]]}}, "run_times": ["melt and quench on the learned potential PET-MAD-S 1.6 (with VASP's single points, to correct its pressure), 6 runs (98 to 100 atoms): 6,552 to 9,594 s each on 4 vCPUs (AMD EPYC, Intel Xeon).", "r²SCAN+rVV10 relaxation in VASP, 6 runs (98 to 100 atoms): 321 to 2,316 s each on 16 vCPUs (AMD EPYC).", "r²SCAN response to a field in VASP, 4 runs (98 to 100 atoms): 1,190 to 5,933 s each on 16 vCPUs (AMD EPYC).", "r²SCAN+rVV10 force constants in VASP, 4 runs (98 to 100 atoms): 609 to 1,777 s each on 16 vCPUs (AMD EPYC).", "r²SCAN+rVV10 elastic constants in VASP, 6 runs (98 to 100 atoms): 743 to 1,917 s each on 16 vCPUs (AMD EPYC).", "HSE06 levels in VASP, 4 runs (98 to 100 atoms): 218 to 458 s each on 16 vCPUs (AMD EPYC).", "r²SCAN optical spectrum in VASP, 4 runs (98 to 100 atoms): 550 to 719 s each on 16 vCPUs (AMD EPYC)."]}